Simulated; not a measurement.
{"formula": "YAuSn", "space_group": "F-43m", "property": "lattice thermal conductivity", "of": {"temperature_K": 300}, "method": {"name": "the phonons' Boltzmann equation with three-phonon, four-phonon and isotope scattering, and wave-like tunnelling between branches, on forces from r²SCAN", "program": "The DFT code, phono3py 4.13 and FourPhonon 1.3, with our own scripts for the force constants", "known_error": "In our test of r²SCAN near 300 K on 44 crystals that are bonded in three dimensions, it lay typically 13% above single crystals' measured values and 50% above polycrystals', and one in ten was off by a factor of 2."}, "notes": ["The crystal is taken as perfectly ordered, and any mixing of its elements on one kind of site, as in a solid solution, would usually lower the conductivity, and greatly if their masses differ widely.", "The conductivity is a mean over directions, for the perfect lattice as it is at 0 K, whether or not that survives to this temperature.", "The force constants were fitted to the forces in 78 randomly displaced supercells, without the long-range forces of Born charges, for which the crystal's gap in r²SCAN is too narrow.", "The strongest bonds set the cubic forces' share, which says little of a loosely held atom.", "The carriers' medians are weighted by the heat that each mode carries, and that of the free path needn't be the product of the other two. These medians follow whichever modes still carry the heat, so more scattering can raise them.", "Branches are counted from the lowest at each wavevector.", "The phonons' mesh has 4,913 wavevectors, and a listed mode's share of the heat is that of all its equivalent wavevectors together. The modes nearest Γ also stand for the longer waves that the mesh misses, so their shares, and those of the lowest frequencies, depend on the mesh.", "Tunnelling between branches is in the conductivity, and is left out of the shares of the heat and of the medians.", "The grains' walls are taken to scatter every phonon.", "Wavevectors q are in the reciprocal axes of the conventional cell.", "The values leave out spin–orbit coupling.", "The remaining notes are on the crystal's structure and ground state.", "In an intermetallic compound, boride, carbide or silicide of a transition metal, the gap in r²SCAN can be too wide as well as too narrow.", "With spin–orbit coupling a gap in r²SCAN is usually too narrow, so it needn't be nearer the real one than the gap without."], "values": {"conductivity_W_per_m_K": 5.7, "isotopically_pure_conductivity_W_per_m_K": 5.7, "conductivity_in_100_nm_grains_W_per_m_K": 2.9, "frequency_below_which_heat_is_carried_in_100_nm_grains_cm-1": {"50%": 57, "90%": 125}, "percent_of_heat_by_the_lowest_three_branches_in_100_nm_grains": 78, "lattice_thermal_diffusivity_mm2_per_s": 3.6, "isochoric_heat_capacity_MJ_per_m3_K": 1.6, "heat_carriers": {"median_free_path_nm": 78, "median_speed_km_per_s": 2.1, "median_lifetime_ps": 31, "percent_of_heat_capacity_that_carries_half_the_heat": 0.67}, "frequency_below_which_heat_is_carried_cm-1": {"50%": 37, "90%": 110}, "percent_of_heat_by_frequency_cm-1": {"0 to 20": 13, "20 to 40": 43, "40 to 60": 17, "60 to 80": 11, "80 to 100": 4, "100 to 120": 5, "120 to 140": 3, "over 140": 4}, "percent_of_heat_by_branch": {"1": 27, "2": 20, "3": 42, "4": 3, "5": 2, "6": 2, "7 to 9": 4}, "modes_that_carry_the_most_heat": [{"branch": 3, "at": "q = (2/17, 0, 0)", "equivalent_wavevectors": 6, "frequency_cm-1": 23, "speed_km_per_s": 3.9, "lifetime_ps": 400, "percent_of_heat": 11.9}, {"branch": 3, "at": "q = (1/17, 1/17, 1/17)", "equivalent_wavevectors": 8, "frequency_cm-1": 21, "speed_km_per_s": 4.0, "lifetime_ps": 140, "percent_of_heat": 6.6}, {"branch": 3, "at": "q = (3/17, 1/17, 1/17)", "equivalent_wavevectors": 24, "frequency_cm-1": 38, "speed_km_per_s": 3.7, "lifetime_ps": 39, "percent_of_heat": 3.3}, {"branch": 2, "at": "q = (1/17, 1/17, 1/17)", "equivalent_wavevectors": 8, "frequency_cm-1": 11, "speed_km_per_s": 2.1, "lifetime_ps": 230, "percent_of_heat": 3.0}, {"branch": 1, "at": "q = (1/17, 1/17, 1/17)", "equivalent_wavevectors": 8, "frequency_cm-1": 11, "speed_km_per_s": 2.1, "lifetime_ps": 230, "percent_of_heat": 3.0}, {"branch": 1, "at": "q = (3/17, 3/17, 1/17)", "equivalent_wavevectors": 24, "frequency_cm-1": 26, "speed_km_per_s": 1.9, "lifetime_ps": 140, "percent_of_heat": 2.8}, {"branch": 1, "at": "q = (2/17, 2/17, 0)", "equivalent_wavevectors": 12, "frequency_cm-1": 17, "speed_km_per_s": 2.0, "lifetime_ps": 170, "percent_of_heat": 2.3}, {"branch": 3, "at": "q = (2/17, 2/17, 0)", "equivalent_wavevectors": 12, "frequency_cm-1": 33, "speed_km_per_s": 3.8, "lifetime_ps": 46, "percent_of_heat": 2.2}], "heat_capacity_weighted_anharmonic_linewidth_percent_of_frequency": 0.97, "cubic_forces_at_classical_thermal_displacements_percent_of_harmonic": 16, "four_phonon_percent_of_heat_carrying_phonons_scattering": 6, "tunnelling_percent_of_conductivity": 1}, "structure": {"cell": {"a": 6.697}, "sites": [["Y", "4a", 0, 0, 0], ["Au", "4c", 0.25, 0.25, 0.25], ["Sn", "4b", 0.5, 0.5, 0.5]], "relaxed_in": "r²SCAN", "starting_structure": "a calculated one from the Alexandria database"}, "ground_state": {"method": "r²SCAN", "program": "dft", "energy_above_hull_meV_per_atom": 0, "magnetic_order": "none"}, "notes_on_the_results": {"notes": ["The conductivity would be 7% higher without four-phonon scattering, and 3% lower in the relaxation-time approximation.", "Our own correction for the longest sound waves, which phono3py's mesh samples poorly, gives 13% of the conductivity.", "By the fitted force constants, the lowest optical mode at Γ is 131 cm⁻¹, with 57% of its kinetic energy on Sn and 42% on Au; and the lowest mode of the waves that double the cell, at L, is 60 cm⁻¹, moving the atoms mostly across the wavevector, with 73% of its kinetic energy on Au, 15% on Y and 13% on Sn. A mode can be low because its atoms are heavy, so these shares needn't show which atom is held most loosely.", "A separate calculation of its harmonic spectrum, by frozen waves, found no imaginary mode at its own wavevectors.", "The remaining notes are on the crystal's structure and ground state.", "Spin–orbit coupling takes the ground state's density of states at the Fermi level from 0.00 to 0.03 per eV per atom."]}, "run_times": {"this_property": ["Drawing of randomly displaced supercells: 1 s on 4 vCPUs (AMD EPYC).", "r²SCAN single point, 76 runs: from 12 s (24 atoms, 36 k-points) to 89 s (30 atoms, 80 k-points) on 16 vCPUs, summing to 39 min.", "r²SCAN single point, 6 runs (18 atoms, 36 k-points): 42 to 70 s each on 4 vCPUs (Intel Xeon), summing to 6.4 min.", "phono3py and FourPhonon, phonon Boltzmann transport with three-phonon scattering and randomly sampled four-phonon processes, after a fit of force constants to given forces (3 atoms, 4,913 three-phonon q-points): 69 s on 16 vCPUs (Intel Xeon).", "Together these used 11 vCPU-hours."]}}